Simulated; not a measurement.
{"formula": "KNiAs", "space_group": "C2/m", "property": "Bader charges", "method": {"name": "r²SCAN+rVV10, with Bader's analysis of the density", "program": "our DFT code", "known_error": "In our tests on over 100 crystals, our DFT code's and VASP's mean charges of an element differed by 0.01 e in the median, and by about 0.3 e at most, in perchlorates, where our DFT code's match a calculation with all the electrons."}, "notes": ["A Bader charge is not an oxidation state: in a salt it's usually smaller, and in an alloy it also counts how the atoms share the space.", "Our own script averages the atoms' charges, and gives any maximum of the density on a bond between two like atoms of a non-metal or metalloid to those atoms.", "Electrons between the atoms, as in an electride, count as an atom's unless the density has a maximum there."], "structure": {"cell": {"a": 12.395, "b": 4.061, "c": 6.09, "beta": 106.81}, "sites": [["K", "4i", 0.1022, 0, 0.3062], ["Ni", "4i", 0.2085, 0, 0.888], ["As", "4i", 0.3706, 0, 0.1846]], "relaxed_in": "r²SCAN+rVV10", "starting_structure": "a calculated one from the Alexandria database"}, "values": {"mean_charges_e": {"K": 0.77, "Ni": -0.07, "As": -0.7}, "mean_basin_volumes_Å3": {"K": 22.1, "Ni": 17.9, "As": 33.4}}, "ground_state": {"method": "r²SCAN+rVV10", "program": "our DFT code", "energy_above_hull_meV_per_atom": 26, "magnetic_order": "none"}, "run_times": {"this_property": ["Our DFT code, r²SCAN+rVV10 single point with Bader charges (6 atoms, 640 k-points): 18 s on 16 vCPUs (Intel Xeon)."]}}